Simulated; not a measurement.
{"formula": "LiBaPuTe3", "space_group": "Cmcm", "property": "orbital make-up of the electronic states", "method": {"name": "r²SCAN+rVV10, with Löwdin's projections of the states", "program": "our DFT code", "known_error": "In our tests on 61 crystals, our DFT code and VASP agreed within 0.05 eV on a centre and 1 point on a share nine times in ten, but another choice of orbitals often changes a share by 10 to 60% of itself, and typically moves a centre by 0.1 eV, or by 0.3 for an early metal's d and 0.7 for a metal's p."}, "notes": ["Our DFT code projects the states on free atoms' orbitals, made orthogonal by Löwdin's method, and our own script averages over energy, so counts and shares are approximate.", "A shell's centre is the mean energy of the middle 80% of its filled states, over all its element's atoms, and its marks are the means around their 10% and 90% points. Its count includes its share of the bonds, so a formally empty shell has one too.", "Energies are from the valence-band top, and states are counted down to −12 eV, or −17 for Ba 5p, Pu 6d, Te 5s and Te 5p. A shell may have gaps between its marks, so its centre is a mean and needn't be a level. Weight in a distant band can pull a mark far out, and the centre too.", "In reality the 5f states of Pu are much changed by spin–orbit coupling and by correlation, which are left out, so their figures are only a rough guide.", "The shares of the highest filled and the lowest empty state are means over any states that are degenerate with them. Those within 0.3 eV can differ, since a flatter band nearby can outweigh that state.", "The rest of the states lies in shells that aren't named, such as most elements' outer s, or in no orbital, as between the atoms. Most metals' empty p shells aren't projected on, so their neighbours' counts and shares take in part of that weight.", "The empty d shell of Ba is projected on for the shares, and not for the counts.", "The d shells of Ba and Pu are wide enough to take in part of the neighbours' states, so their weight in the filled states can be too high.", "These states are calculated without spin–orbit coupling, which would split Ba 5p and Te 5p.", "The remaining notes are on the crystal's structure and ground state.", "A partly filled 5f shell has several states in r²SCAN, and a calculation can end in one that is up to 0.1 eV per atom above the lowest, with another gap and another ranking of the magnetic orders.", "With moments on an open 5f shell, the gap in r²SCAN+rVV10 was typically one to two thirds of HSE06's in our tests, both without spin–orbit coupling, which may narrow them.", "With spin–orbit coupling a gap in r²SCAN+rVV10 is usually too narrow, so it needn't be nearer the real one than the gap without.", "r²SCAN+rVV10 can choose the wrong magnetic order, or give one to a crystal that really has none."], "caution": "The crystal's structure or ground state is in some doubt; see the notes after the results.", "structure": {"cell": {"a": 4.623, "b": 14.78, "c": 11.613}, "sites": [["Li", "4c", 0, 0.4739, 0.25], ["Ba", "4c", 0, 0.7506, 0.25], ["Pu", "4a", 0, 0, 0], ["Te", "4c", 0, 0.0752, 0.25], ["Te", "8f", 0, 0.3622, 0.0604]], "relaxed_in": "r²SCAN+rVV10", "starting_structure": "a calculated one from the Open Quantum Materials Database"}, "values": {"filled_shells": {"Ba 5p": {"electrons_per_atom": 6.0, "centre_eV": -13.36, "lower_mark_eV": -13.5, "upper_mark_eV": -13.0}, "Pu 6d": {"electrons_per_atom": 2.2, "centre_eV": null, "lower_mark_eV": null, "upper_mark_eV": -1.3}, "Pu 5f": {"electrons_per_atom": 5.4, "centre_eV": -0.68, "lower_mark_eV": -1.7, "upper_mark_eV": -0.2}, "Te 5s": {"electrons_per_atom": 1.7, "centre_eV": -10.29, "lower_mark_eV": -10.7, "upper_mark_eV": -9.6}, "Te 5p": {"electrons_per_atom": 4.8, "centre_eV": -1.92, "lower_mark_eV": -3.1, "upper_mark_eV": -0.8}}, "shares_within_0.3_eV_of_the_valence_band_top_percent": {"Pu 5f": 87, "Te 5p": 11, "Ba 5d": 1, "Pu 6d": 1, "the rest": 1}, "shares_within_0.3_eV_of_the_conduction_band_bottom_percent": {"Pu 5f": 87, "Te 5p": 8, "Ba 5d": 2, "Pu 6d": 1, "the rest": 1}, "shares_of_the_highest_filled_state_percent": {"Te 5p": 64, "Pu 5f": 34, "Ba 5d": 1, "the rest": 2}, "shares_of_the_lowest_empty_state_percent": {"Pu 5f": 90, "Ba 5d": 5, "Te 5p": 3, "the rest": 1}}, "ground_state": {"method": "r²SCAN+rVV10", "program": "our DFT code", "energy_above_hull_meV_per_atom": 0, "magnetic_order": "antiferromagnetic"}, "notes_on_the_results": {"notes": ["Part of Pu 6d lies far down, among the s bands, which pull its lower mark down to −10.3 eV, and can pull its centre too, which comes out at −3.48 eV, so neither is given as a value.", "The highest energy at which Ba 5p holds most of the states is −13.22 eV, and the next band begins 2.10 eV above that.", "The remaining notes are on the crystal's structure and ground state.", "The ground state's moments on plutonium are the spins alone, without the orbital moments that spin–orbit coupling brings. The real moments on plutonium, and their order, may be quite different, or they may vanish.", "In rougher runs, whose k-points may differ, another magnetic order lies only 3.8 meV per Pu above the one that is given, and has a gap in r²SCAN+rVV10 that is about 0.3 eV narrower.", "The ground state's band edges weren't searched for again with spin–orbit coupling, so its gap with that may be too wide."]}, "run_times": {"this_property": ["Our DFT code, r²SCAN+rVV10 single point with density of states, 2 runs (24 atoms, 48 k-points, 280-point k-mesh for the density of states, spin-polarised): 3.6 to 5.1 min each on 16 vCPUs (Intel Xeon).", "Of these, the runs added for the analysis of the shells (methods run: r²SCAN+rVV10) used 58 vCPU-minutes.", "Of these, the runs added for the analysis of the band edges (methods run: r²SCAN+rVV10) used 82 vCPU-minutes.", "A calculation may also rest on runs that weren't added for it."]}}